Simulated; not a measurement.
{"formula": "BiIn2IrO8", "space_group": "Cmmm", "property": "lattice thermal conductivity", "of": {"temperature_K": 300}, "method": {"name": "the phonons' Boltzmann equation with three-phonon, four-phonon and isotope scattering but none by spins, and wave-like tunnelling between branches, on forces from r²SCAN", "program": "The DFT code, phono3py 4.13 and FourPhonon 1.3, with our own scripts for the force constants", "known_error": "In our test of r²SCAN near 300 K on 44 crystals that are bonded in three dimensions, it lay typically 13% above single crystals' measured values and 50% above polycrystals', and one in ten was off by a factor of 2. None of those was a metal or a magnet, or held hydrogen."}, "notes": ["The conductivity is a mean over directions, for the perfect lattice as it is at 0 K, whether or not that survives to this temperature.", "The force constants were fitted to the forces in 58 randomly displaced supercells, with Born charges found by perturbation theory with PBEsol+U, on the crystal as relaxed in that, with a U of 2.5 eV on Ir.", "The strongest bonds set the cubic forces' share, which says little of a loosely held atom.", "The carriers' medians are weighted by the heat that each mode carries, and that of the free path needn't be the product of the other two. These medians follow whichever modes still carry the heat, so more scattering can raise them.", "Branches are counted from the lowest at each wavevector.", "The phonons' mesh has 686 wavevectors, and a listed mode's share of the heat is that of all its equivalent wavevectors together. The modes nearest Γ also stand for the longer waves that the mesh misses, so their shares, and those of the lowest frequencies, depend on the mesh.", "Tunnelling between branches is in the conductivity, and is left out of the shares of the heat and of the medians.", "The grains' walls are taken to scatter every phonon. The values by axis within one grain include tunnelling.", "The crystal is taken as perfectly ordered, and any mixing of its elements on one kind of site, as in a solid solution, would usually lower the conductivity, and greatly if their masses differ widely.", "An element's sites are numbered in the order in which the structure lists them.", "The heat capacity and the diffusivity too are the vibrations' alone.", "Wavevectors q are in the reciprocal axes of the conventional cell.", "The vibrations are calculated without spin–orbit coupling, which can shift them with such heavy atoms.", "The remaining notes are on the crystal's structure and ground state.", "The magnetic orders were compared without spin–orbit coupling, which is strong on Ir, and can change which is lowest.", "r²SCAN can choose the wrong magnetic order, or give one to a crystal that really has none."], "caution": "The crystal's structure or ground state is in some doubt; see the notes after the results.", "structure": {"cell": {"a": 6.732, "b": 6.913, "c": 6.536}, "sites": [["Bi", "2a", 0, 0, 0], ["In", "4l", 0, 0.5, 0.2564], ["Ir", "2d", 0, 0, 0.5], ["O", "4g", 0.3078, 0, 0], ["O", "4h", 0.2855, 0, 0.5], ["O", "8n", 0, 0.1839, 0.2697]], "relaxed_in": "r²SCAN", "starting_structure": "a calculated one from the Alexandria database"}, "values": {"conductivity_W_per_m_K": 16, "conductivity_by_axis_W_per_m_K": {"a": 16, "b": 10, "c": 20}, "isotopically_pure_conductivity_W_per_m_K": 16, "conductivity_in_100_nm_grains_W_per_m_K": 9.1, "conductivity_by_axis_within_one_100_nm_grain_W_per_m_K": {"a": 9.1, "b": 6.3, "c": 12}, "frequency_below_which_heat_is_carried_in_100_nm_grains_cm-1": {"50%": 92, "90%": 208}, "percent_of_heat_by_the_lowest_three_branches_in_100_nm_grains": 56, "lattice_thermal_diffusivity_mm2_per_s": 6.2, "isochoric_heat_capacity_MJ_per_m3_K": 2.52, "heat_carriers": {"median_free_path_nm": 57, "median_speed_km_per_s": 2.9, "median_lifetime_ps": 18, "percent_of_heat_capacity_that_carries_half_the_heat": 1.7}, "frequency_below_which_heat_is_carried_cm-1": {"50%": 69, "90%": 179}, "percent_of_heat_by_frequency_cm-1": {"0 to 25": 10, "25 to 50": 20, "50 to 75": 27, "75 to 100": 15, "100 to 125": 10, "125 to 150": 5, "150 to 175": 3, "175 to 200": 3, "200 to 225": 3, "over 225": 5}, "percent_of_heat_by_branch": {"1": 24, "2": 26, "3": 21, "4": 4, "5": 5, "6": 2, "7 to 36": 18}, "modes_that_carry_the_most_heat": [{"branch": 3, "at": "q = (0, 0, 1/7)", "equivalent_wavevectors": 2, "frequency_cm-1": 50, "speed_km_per_s": 6.8, "lifetime_ps": 80, "percent_of_heat": 3.6}, {"branch": 3, "at": "q = (1/7, 1/7, 1/7)", "equivalent_wavevectors": 8, "frequency_cm-1": 69, "speed_km_per_s": 5.7, "lifetime_ps": 26, "percent_of_heat": 2.4}, {"branch": 2, "at": "q = (0, 1/7, 0)", "equivalent_wavevectors": 2, "frequency_cm-1": 19, "speed_km_per_s": 2.7, "lifetime_ps": 360, "percent_of_heat": 2.4}, {"branch": 3, "at": "q = (0, 1/7, 1/7)", "equivalent_wavevectors": 4, "frequency_cm-1": 59, "speed_km_per_s": 5.9, "lifetime_ps": 36, "percent_of_heat": 2.0}, {"branch": 3, "at": "q = (1/7, 1/7, 0)", "equivalent_wavevectors": 4, "frequency_cm-1": 50, "speed_km_per_s": 6.1, "lifetime_ps": 29, "percent_of_heat": 1.8}, {"branch": 1, "at": "q = (0, 0, 1/7)", "equivalent_wavevectors": 2, "frequency_cm-1": 20, "speed_km_per_s": 2.7, "lifetime_ps": 240, "percent_of_heat": 1.7}, {"branch": 3, "at": "q = (1/7, 0, 1/7)", "equivalent_wavevectors": 4, "frequency_cm-1": 65, "speed_km_per_s": 6.1, "lifetime_ps": 28, "percent_of_heat": 1.7}, {"branch": 1, "at": "q = (1/7, 1/7, 0)", "equivalent_wavevectors": 4, "frequency_cm-1": 29, "speed_km_per_s": 2.9, "lifetime_ps": 120, "percent_of_heat": 1.6}], "heat_capacity_weighted_anharmonic_linewidth_percent_of_frequency": 1.3, "cubic_forces_at_classical_thermal_displacements_percent_of_harmonic": 14, "four_phonon_percent_of_heat_carrying_phonons_scattering": 10, "tunnelling_percent_of_conductivity": 2}, "ground_state": {"method": "r²SCAN", "program": "dft", "energy_above_hull_meV_per_atom": 8, "magnetic_order": "antiferromagnetic"}, "notes_on_the_results": {"notes": ["The forces are those of the antiferromagnetic state that was calculated, at 0 K. Its spins then have less symmetry than the crystal, so the fit averages the force constants over their domains, and misses the harmonic forces by 0.9%. Heat that the spins carry is left out, and so is their scattering of phonons. That scattering would lower the lattice's part, above all where the spins are disordered. In our test at 300 K, MnF₂, MnO and MnTe, and NiO and Fe₂O₃ with a U, came out at 0.7 to 1.4 times their measured conductivities, but Cr₂O₃ at 3.4 times.", "The conductivity would be 16% higher without four-phonon scattering, and 1% higher in the relaxation-time approximation.", "Our own correction for the longest sound waves, which phono3py's mesh samples poorly, gives 12% of the conductivity.", "By the fitted force constants, the lowest optical mode at Γ is 85 cm⁻¹, with 100% of its kinetic energy on O (42% on O3 and 34% on O1); and the lowest mode of the waves that double the cell, at q = (1, 0, 1/2), is 50 cm⁻¹, moving the atoms mostly along b, with 73% of its kinetic energy on Bi and 20% on In. A mode can be low because its atoms are heavy, so these shares needn't show which atom is held most loosely.", "A separate calculation of its harmonic spectrum, by frozen waves, found no imaginary mode at its own wavevectors.", "The remaining notes are on the crystal's structure and ground state.", "Without a U, the gap in r²SCAN of a compound with moments on an open d shell can be several times too narrow."]}, "run_times": {"this_property": ["Drawing of randomly displaced supercells: 2 s on 4 vCPUs (AMD EPYC).", "r²SCAN single point, 62 runs (spin-polarised): from 18 s (96 atoms, 4 k-points) to 1.8 min (120 atoms, 12 k-points) on 16 vCPUs, summing to 47 min.", "PBEsol+U single point, 4 runs (24 atoms, spin-polarised): from 9 s (16 k-points, light settings) to 18 s (32 k-points) on 4 vCPUs (AMD EPYC), summing to 53 s.", "PBEsol+U single point, 2 runs (24 atoms, spin-polarised): 13 s (128 k-points) and 16 s (120 k-points) on 16 vCPUs (AMD EPYC).", "PBEsol+U search for the lowest filling of the orbitals, 2 runs (24 atoms, 12 k-points, spin-polarised, light settings): 7 s each on 4 vCPUs (AMD EPYC).", "PBEsol+U relaxation (24 atoms, 54 k-points, spin-polarised, 6 steps): 15 s on 16 vCPUs (AMD EPYC).", "PBEsol+U single point with band energies, 3 runs (24 atoms, 120 k-points, spin-polarised): from 16 s (bands at 15 k-points) to 33 s (bands at 133 k-points) on 16 vCPUs (AMD EPYC), summing to 69 s.", "PBEsol+U DFPT permittivity and Born charges with their ground state (24 atoms, 120 k-points, further k-points of its own for the field's response, spin-polarised): 2.4 min on 16 vCPUs (AMD EPYC).", "phono3py and FourPhonon, phonon Boltzmann transport with three-phonon scattering and randomly sampled four-phonon processes, after a fit of force constants to given forces (12 atoms, 686 three-phonon q-points): 3.5 min on 16 vCPUs (AMD EPYC).", "Together these used 15 vCPU-hours."]}}